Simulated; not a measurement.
{"material": "amorphous Hf₅₉Ta₂₂Al₁₉ oxide", "nominal_atomic_percent": {"Al": 6.3, "Hf": 19.57, "O": 66.83, "Ta": 7.3}, "how_its_cells_were_made": "The learned potential PET-MAD-S 1.6 cooled 6 melts of about 102 atoms (starting temperature 4200 to 4500 K) at 92 to 99 K/ps, with its pressure corrected to DFT's, to 45% of their starting temperature, and then to 300 K in a few ps. VASP, in r²SCAN+rVV10 without spin, then relaxed each glass's atoms and volume at 0 K. Springs kept the hot anions from pairing. So fast a quench leaves more disorder than a real glass has, and the composition may really crystallise or unmix.", "cell": "Number 3 of 6. One cell's values scatter about the glass's.", "atoms_in_the_cell": {"Al": 7, "Hf": 20, "O": 68, "Ta": 7}, "structure": {"method": "A learned potential's quench, last relaxed in r²SCAN+rVV10 by our DFT code.", "cubic_cell_side_angstrom": 10.812, "positions_angstrom": {"Al": [[4.08, 4.34, 1.32], [10.62, 0.59, 6.87], [1.88, 1.4, 10.07], [8.03, 5.5, 2.23], [5.04, 1.39, 1.71], [0.01, 4.7, 3.41], [9.17, 8.41, 8.33]], "Hf": [[1.38, 9.43, 9.18], [6.77, 4.01, 7.59], [9.18, 8.57, 5.44], [3.47, 0.38, 7.14], [2.21, 2.47, 2.72], [9.18, 2.8, 9.13], [5.32, 9.58, 10.05], [6.32, 6.09, 5.08], [9.3, 5.53, 6.46], [8.67, 9.44, 0.18], [5.17, 2.09, 9.7], [0.47, 3.71, 0.29], [7.03, 6.17, 9.65], [1.44, 3.28, 6.32], [1.09, 5.61, 8.73], [6.4, 10.5, 4.26], [8.05, 2.07, 1.78], [7.34, 0.29, 7.72], [8.68, 2.71, 5.2], [3.2, 7.1, 10.53]], "O": [[10.32, 10.39, 5.44], [1.53, 3.76, 4.33], [3.17, 6.2, 8.65], [0.62, 9.63, 2.1], [7.25, 4.18, 5.49], [7.87, 3.81, 2.68], [0.41, 2.22, 9.56], [1.15, 7.49, 9.41], [2.19, 3.83, 8.19], [1.83, 7.74, 1.24], [6.88, 6.6, 3.11], [2.87, 7.11, 5.08], [10.59, 2.14, 6.05], [10.33, 4.6, 9.46], [9.06, 1.5, 3.63], [0.43, 5.11, 6.86], [2.82, 9.22, 3.61], [2.68, 1.77, 6.04], [5.53, 7.82, 5.75], [3.35, 0.62, 2.28], [8.24, 7.76, 9.6], [9.63, 7.96, 1.11], [4.26, 3.57, 10.56], [4.74, 10.57, 5.43], [7.31, 10.28, 9.66], [5.29, 5.21, 6.54], [7.78, 4.3, 9.48], [4.32, 2.87, 2.34], [3.01, 4.66, 6.0], [4.11, 8.75, 1.1], [4.43, 6.12, 1.2], [4.68, 5.55, 3.93], [3.26, 1.3, 9.0], [1.25, 0.03, 7.74], [7.64, 5.97, 7.57], [4.78, 0.44, 0.17], [5.31, 10.76, 8.22], [9.12, 0.03, 1.62], [6.41, 2.17, 0.63], [7.3, 1.07, 5.79], [7.15, 6.15, 0.85], [10.43, 8.49, 3.84], [1.04, 6.19, 3.52], [8.21, 9.33, 7.12], [10.11, 9.48, 9.41], [9.79, 5.8, 2.33], [9.28, 0.95, 7.99], [5.41, 7.5, 10.17], [0.28, 3.42, 2.25], [4.89, 2.93, 7.77], [8.85, 3.58, 7.2], [8.37, 6.77, 5.12], [3.0, 9.26, 6.7], [7.09, 2.11, 8.66], [9.76, 4.38, 4.76], [2.0, 2.4, 0.71], [0.87, 0.99, 3.39], [6.79, 8.96, 0.98], [5.45, 8.8, 3.36], [9.28, 2.71, 0.36], [5.49, 5.12, 8.91], [2.69, 4.58, 2.4], [8.18, 9.68, 4.11], [10.02, 7.47, 7.11], [6.36, 0.91, 2.79], [1.77, 5.24, 10.69], [3.37, 8.93, 9.48], [1.73, 10.57, 10.78]], "Ta": [[2.85, 5.43, 4.22], [0.19, 7.54, 2.27], [10.23, 10.68, 3.38], [5.79, 7.55, 1.76], [2.57, 9.75, 1.86], [3.93, 8.68, 5.17], [3.95, 4.67, 7.78]]}}, "density": {"method": "The volume that VASP's r²SCAN+rVV10 gave after the learned potential's quench.", "known_error": "It was 4% from the measured density (root mean square) in 45 oxide glasses and dense films.", "g_per_cm3": 8.03}, "thermal_conductivity": {"method": "Calculated by the harmonic theory of Allen and Feldman, in r²SCAN+rVV10 without spin, by our plane-wave PAW DFT code. That relaxed the cell's atoms again at its volume, to 0.003 eV/Å, and found its force constants by perturbation theory, at 500 eV and Γ. They were interpolated to 4×4×4 wavevectors, with the long-ranged forces of the Born charges. A mode's diffusivity sums its couplings to the others by the heat flux, and we gave that sum's delta function a Gaussian's standard deviation of 1.2 meV, which is four spacings of the lower half of the modes. The modes have Bose–Einstein statistics, and the structure is frozen at every temperature. Anharmonicity, the long free paths of sound waves, any electrons' heat and a film's interfaces are left out.", "known_error": "It usually reads low, and it failed its check on films. For about 55 bulk oxide glasses at room temperature, it gave a median 0.8 of the measured value, and 0.65 to 1.1 for eight in ten. About a quarter of those were measured as diffusivities, which we multiplied by our own heat capacities. For 19 oxide and nitride films the median was 0.8 too, but that range was 0.5 to 1.6, and it predicted the changes between one laboratory's films no better than assuming none. In–Zn and In–Ga–Zn oxides read 0.45 to 0.75, and no oxide of Hf or Zr could be checked. Other temperatures are nearly unchecked, and the cold values can be much lower still, as Si₃N₄'s was at 100 K.", "at_300_k_w_per_m_k": 0.832, "along_x_y_and_z_at_300_k_w_per_m_k": [0.87, 0.818, 0.808], "by_temperature_w_per_m_k": {"100 K": 0.39, "150 K": 0.548, "200 K": 0.671, "250 K": 0.764, "300 K": 0.832, "400 K": 0.92, "500 K": 0.971, "600 K": 1.0}}, "dielectric_response": {"method": "Perturbation theory in r²SCAN+rVV10 by our DFT code, on a shifted 2×2×2 mesh, with the ions' part from the harmonic modes at Γ. One soft mode can dominate that part in a cell.", "known_error": "These weren't themselves checked against measurements. In 356 oxide cells both constants were a median 2% above those of a method in VASP, whose static constant erred by about 25% against measured oxides. That one was 1.6 to 1.8 times too high for five of nine films with much La or Zr, and only 0.4 to 0.6 of the four highest measured constants, those of Nb₂O₅, SrTa₂O₆, LaLuO₃ and a bismuth borate.", "electronic_dielectric_constant": 4.13, "static_dielectric_constant": 17.8, "mean_born_charges_e": {"Al": 3.05, "Hf": 5.0, "O": -2.39, "Ta": 5.88}}, "run_times": ["r²SCAN+rVV10 relaxation, perturbation theory with a field and Allen–Feldman sums in our DFT code (102 atoms): 675 s on 16 vCPUs (AMD EPYC)."]}